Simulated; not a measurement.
{"formula": "PtZn4", "space_group": "Im-3m", "property": "relaxed structure and formation energy", "method": {"name": "r²SCAN", "program": "dft", "known_error": "On alloys and other crystals with few anions or none in our tests, it missed measured formation enthalpies by 0.05 eV per atom and volumes by 1.5% on average. Its competing phases and elements may have used any of our builds. Put on one zero, their energies agreed within 0.13 meV per atom in nine of ten, but about one magnetic run in fifty ended in another state."}, "notes": ["A learned potential took the relaxation's first steps, and DFT finished it. No distortion of lower symmetry was looked for, except any that an order of spins or orbitals brings, so the crystal may be unstable against one.", "The values with spin–orbit coupling rest on a further run, with no atom moved. All the others leave it out.", "The hull is built from a list of measured and predicted phases of these elements, in the same method. Most of those were relaxed by a learned potential and then loosely by DFT, which in a few left the potential's cell as it was.", "In our tests the cohesive energies of 22 transition metals missed by 0.4 eV per atom on average, and a compound carries its elements' errors in proportion.", "The formation energy is relative to fcc Pt and hcp Zn."], "caution": "Some of these results are doubtful; see the notes after them.", "structure": {"cell": {"a": 5.718}, "sites": [["Pt", "2a", 0, 0, 0], ["Zn", "8c", 0.25, 0.25, 0.25]], "relaxed_in": "r²SCAN", "before_relaxation": {"source": "a calculated one from the Alexandria database", "space_group": "Im-3m", "cell": {"a": 5.791}, "sites": [["Pt", "2a", 0, 0, 0], ["Zn", "8c", 0.25, 0.25, 0.25]]}}, "values": {"formation_energy_eV_per_atom": -0.3, "energy_above_hull_meV_per_atom": 70, "cohesive_energy_eV_per_atom": 2.61, "band_gap_eV": 0.0, "states_at_fermi_level_per_eV_per_atom": 0.11, "unenhanced_sommerfeld_coefficient_mJ_per_K2_per_mol_of_atoms": 0.26, "density_g_per_cm3": 8.11, "volume_Å3_per_atom": 18.7, "magnetic_order": "none", "formation_energy_with_spin_orbit_eV_per_atom": -0.297, "band_gap_with_spin_orbit_eV": 0.0, "states_at_fermi_level_with_spin_orbit_per_eV_per_atom": 0.11, "dimensions_of_bonding": 3, "is_polar": false, "nearest_neighbours_Å": {"Pt–Zn": 2.48}, "neighbours": {"Pt": "8 Zn at 2.48 Å [cube]", "Zn": "2 Pt at 2.48 Å (180° apart) and 6 Zn at 2.86 Å"}, "lowest_mixture_of_other_formulas": [{"formula": "Pt2Zn11", "space_group": "I-43m", "share_of_atoms": 0.52, "formation_energy_eV_per_atom": -0.306, "structure_is_by_analogy": true}, {"formula": "PtZn3", "space_group": "I4/mmm", "share_of_atoms": 0.48, "formation_energy_eV_per_atom": -0.441, "structure_is_from": "the Materials Project"}], "energy_above_that_mixture_meV_per_atom": 70}, "notes_on_the_results": {"notes": ["The states at the Fermi level are averaged over about 0.1 eV. Its bands overlap so little that this average may be what gives it most of them, so they and the Sommerfeld coefficient are only rough.", "Another structure of this formula, one from Alexandria in space group I4/m, lies 46 meV per atom below the crystal. That structure has a formation energy of −0.346 eV per atom and 14.0 Å³ per atom, and is listed with 5 atoms in its primitive cell. On its own mesh of k-points, that structure's gap is zero in r²SCAN.", "The relaxed crystal is itself among the listed phases, one built by analogy with a form of PtHg₄.", "No lower state came from starting with parallel spins.", "It has no gap, as the valence and conduction bands overlap, by at least 0.14 eV.", "With spin–orbit coupling it has no gap, as the valence and conduction bands overlap by at least 0.30 eV. Without it there is none, as they overlap by at least 0.14 eV. The two overlaps come from different k-points, so a change in them needn't all be the coupling's.", "Its bands, in r²SCAN, touch or overlap only slightly, and that functional can close a real gap."]}, "run_times": {"relaxation_and_ground_state": ["The learned potential PET-MAD, first guess at the structure, which DFT may not use (5 atoms): 10 s on 4 vCPUs (AMD EPYC).", "r²SCAN single point, 5 runs (5 atoms): from 6 s (7×7×7 k-mesh, spin-polarised, light settings) to 9 s (7×7×7 k-mesh, light settings) on 4 vCPUs (Intel Xeon), summing to 36 s.", "r²SCAN relaxation (5 atoms, 8×8×8 k-mesh, 4 steps): 7 s on 4 vCPUs (Intel Xeon).", "r²SCAN single point with band energies, 3 runs (5 atoms, 8×8×8 k-mesh): from 7 s (bands at 18 k-points) to 17 s (bands at 96 k-points) on 4 vCPUs (Intel Xeon), summing to 36 s.", "r²SCAN single point with density of states (5 atoms, 6×6×6 k-mesh, 12×12×12 k-mesh for the density of states): 11 s on 4 vCPUs (Intel Xeon).", "r²SCAN+SOC single point with density of states (5 atoms, 6×6×6 k-mesh, 12×12×12 k-mesh for the density of states): 9 s on 16 vCPUs (Intel Xeon).", "r²SCAN+SOC single point with band energies (5 atoms, 6×6×6 k-mesh, bands at 10 k-points): 11 s on 4 vCPUs (Intel Xeon).", "Together these used 9.8 vCPU-minutes."]}}